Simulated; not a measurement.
{"formula": "OsAs2", "space_group": "Pnnm", "property": "dielectric response", "method": {"name": "r²SCAN perturbation theory, at 0 K", "program": "dft"}, "notes": ["In our tests on crystals that have gaps under 1.5 eV and no Pb or Bi, the electronic permittivity was up to 40% off.", "The indices and the reflectance, at normal incidence, hold well below the gap and above the vibrations, and the polarisability is by Clausius and Mossotti's relation. A single permittivity is a mean over directions, and the single index and the reflectance follow from the mean electronic permittivity. The principal indices are listed lowest first, and the birefringence is their spread.", "Tensors have x along a and y in the plane of a and b, and a Born tensor is that of the atom at its site's listed position, with a row for each direction of the field.", "The listed frequencies are harmonic, at Γ and transverse, with each degenerate set given once. Stability away from Γ wasn't calculated.", "The values leave out spin–orbit coupling."], "caution": "Some of these results are doubtful; see the notes after them.", "structure": {"cell": {"a": 5.42, "b": 6.208, "c": 3.041}, "sites": [["Os", "2a", 0, 0, 0], ["As", "4g", 0.171, 0.3664, 0]], "relaxed_in": "r²SCAN", "starting_structure": "a measured one from the Crystallography Open Database"}, "values": {"static_permittivity": 29.7, "electronic_permittivity": 17.9, "ionic_permittivity": 11.8, "refractive_index": 4.23, "principal_refractive_indices": [3.887, 4.206, 4.569], "birefringence": 0.683, "reflectance_below_the_gap": 0.381, "electronic_polarisability_Å3_per_formula_unit": 10.4, "static_permittivity_tensor": [[27.9, 0, 0], [0, 29.0, 0], [0, 0, 32.0]], "electronic_permittivity_tensor": [[17.7, 0, 0], [0, 20.9, 0], [0, 0, 15.1]], "born_charges_e": [{"site": "Os", "mean": -6.4, "tensor": [[-6.52, 0.32, 0], [1.11, -5.77, 0], [0, 0, -6.92]]}, {"site": "As", "mean": 3.2, "tensor": [[3.26, 0.24, 0], [0.09, 2.89, 0], [0, 0, 3.46]]}], "infrared_active_frequencies_cm-1": [148, 159, 180, 187, 193, 246, 256], "permittivity_that_each_adds": [0.29, 0.35, 5.63, 1.18, 1.35, 1.71, 1.25], "other_optical_frequencies_cm-1": [137, 155, 158, 167, 255, 270, 287, 322], "highest_polar_longitudinal_frequency_cm-1": 288}, "ground_state": {"method": "r²SCAN", "program": "dft", "energy_above_hull_meV_per_atom": 0, "magnetic_order": "none"}, "notes_on_the_results": {"notes": ["The k-mesh may be coarse for the vibrations. It wasn't refined further, since a small error in their forces would change the static permittivity by under 4%.", "The least direct gap is only 1.06 eV in r²SCAN, whose gaps are usually too narrow, so the electronic permittivity and the figures that grow with it may be too large. In our tests r²SCAN's ε∞ was 7% above measurement in GaAs, but 29% in Cu₂O, whose band edge has d states.", "Of the 11.8 that the ions add to the mean permittivity, 5.63 comes from the vibration at 180 cm⁻¹ (kinetic energy 56% As and 44% Os), 1.71 from that at 246 cm⁻¹ (74% As and 26% Os) and 1.35 from that at 193 cm⁻¹ (60% As and 40% Os). The lowest vibration that adds 0.1 or more is at 148 cm⁻¹ (60% Os and 40% As), and adds 0.29. The polar vibrations' mean frequency, weighted by what each adds and taken over inverse squares, is 193 cm⁻¹.", "The lowest optical vibration's kinetic energy is 59% Os and 41% As, and the highest one's 100% As.", "The structure's symmetry forbids piezoelectricity.", "The remaining notes are on the crystal's structure and ground state.", "At its size, the gap in r²SCAN is typically 20 to 40% too narrow, by our tests, and can be under half the real one."], "on_the_method": {"known_error": "In our tests against measurements, in r²SCAN, electronic permittivities over 5, in transition metals' compounds, were typically 16% too high (12 crystals), and static ones from 20 to 40 were 16% off (20, mostly measured at room temperature)."}}, "run_times": {"this_property": ["r²SCAN DFPT Γ-point phonons, permittivity and Born charges with their ground state (6 atoms, 224 k-points, further k-points of its own for the field's response): 36 s on 16 vCPUs (AMD EPYC)."]}}